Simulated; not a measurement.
{"material": "amorphous Ge₂₆S₆₄Se₁₀", "family": "selector and phase-change alloys", "design": {"base": "S", "second": "Se", "second_percent": 10, "third": "Ge", "third_percent": 26, "fourth": null, "fourth_percent": 0}, "nominal_atomic_percent": {"Ge": 26.0, "S": 64.0, "Se": 10.0}, "method": "One cell of this glass, which learned potentials quenched from the melt and DFT then relaxed. One cell's values scatter about the glass's. The melts were cooled under a load, which was chosen to bring six trial glasses near their measured densities. So fast a quench leaves more disorder than a real glass has, and the composition may really crystallise or unmix. VASP then calculated the cells in r²SCAN+rVV10 at one k-point, without spin. A cell counts as relaxed if no force is over 0.15 eV/Å. A learned potential proposes how the ions follow a strain or a field, and directions in which it slides are pinned. That can leave one cell's modulus a fifth too high. The moduli are Voigt's averages, an upper bound. Neighbours are counted within 0.4 Å of the sum of their covalent radii but not across four-membered rings, and their means are over the atoms. The mean bond length averages each kind of bond's median. The formation energy is from the elements' crystals and molecules, whose runs had their own cutoff and k-meshes, with no correction. The electrons' responses are plain r²SCAN's. The spectrum is of independent electrons on a finer mesh, with the empty bands raised by HSE06's shift. Tauc's line is fitted where α is 100,000 to 400,000 per cm. The index is at 1550 nm, from that spectrum alone. The index leaves out the defects' absorption, below the Tauc gap or under 0.25 eV in r²SCAN. A nearly gapless cell's index can be a fifth from the others'.", "check_against_measurements": {"summary": "Against measurements on chalcogenide films and glasses, this method's mean error, and its root-mean-square error in a change, were: density 3% low and 4% (32 cases, and 1 with no value); Young's modulus 14% low and 20% (32 cases); index 7% high and 11% (18 cases); dielectric constant κ 4% high and 24% (8 cases, and 2 with no value); Tauc gap 22% low and 29% (27 cases). Over amorphous materials of all sorts, they were 1% high and 2% for 50 bond lengths, and 1% high and 13% for 53 coordination numbers. Between like materials the Tauc gap did no better than predicting no change. There were too few cases to judge dielectric constant κ. No formation energy or thermal conductivity was compared.", "properties": {"density": {"bar": "met", "least_change_taken_as_resolved": "10%"}, "Young's modulus": {"bar": "missed, with an error in a change of 20%, against a bar of 13% and 44% for predicting no change", "least_change_taken_as_resolved": "22%"}, "refractive index": {"bar": "missed, with an error in a change of 11%, against a bar of 3.5% and 22% for predicting no change", "least_change_taken_as_resolved": "13%"}, "mean bond length": {"bar": "missed, with an error in a change of 2.7% among films, against a bar of 2% and 22% for predicting no change", "least_change_taken_as_resolved": "4%"}, "mean coordination number": {"bar": "missed, with an error in a change of 13% (15% among films), against a bar of 10% and 69% for predicting no change", "least_change_taken_as_resolved": "17%"}}, "failed": {"Tauc gap, between like materials": "an error in a change of 29%, against a bar of 9% and 24% for predicting no change"}}, "atoms_in_the_cell": {"Ge": 26, "S": 64, "Se": 10}, "density_g_per_cm3": 2.774, "mean_coordination": 2.52, "mean_bond_length_angstrom": 2.232, "formation_energy_ev_per_atom": -0.198, "static_dielectric_constant": 5.827, "refractive_index": 2.097, "electronic_dielectric_constant": 4.448, "hse06_gap_between_levels_at_gamma_ev": 2.806, "failures": ["It gave no elastic constants. They came out unstable, which this method's noise can cause."], "structure_from_the_learned_potential": {"cubic_cell_side_angstrom": 14.158, "positions_angstrom": {"Ge": [[4.998, 12.452, 11.533], [7.119, 3.352, 2.774], [8.753, 0.912, 4.4], [11.227, 3.48, 9.416], [3.999, 7.542, 6.398], [8.513, 11.398, 4.125], [12.761, 8.554, 0.112], [12.836, 0.575, 8.627], [11.556, 5.391, 6.49], [1.486, 0.347, 14.044], [9.73, 6.343, 9.243], [12.174, 0.13, 14.087], [13.564, 5.98, 4.433], [10.874, 11.236, 1.093], [13.552, 2.086, 2.142], [3.54, 6.778, 13.184], [3.493, 4.288, 8.061], [5.055, 5.372, 1.111], [4.112, 13.207, 0.511], [3.948, 1.132, 8.651], [1.487, 8.721, 8.27], [3.824, 12.371, 3.738], [4.148, 6.983, 9.779], [1.011, 13.425, 7.298], [5.323, 9.915, 3.924], [8.752, 9.855, 9.056]], "S": [[4.861, 4.894, 9.693], [0.228, 7.053, 0.484], [0.055, 1.268, 7.014], [7.728, 11.437, 10.264], [4.762, 7.908, 11.674], [3.586, 0.826, 13.395], [2.199, 10.671, 11.084], [9.734, 9.465, 0.304], [10.418, 12.926, 13.847], [12.383, 8.564, 12.026], [12.718, 10.511, 11.458], [13.916, 12.817, 9.058], [7.621, 13.251, 5.008], [2.608, 10.461, 9.03], [12.95, 14.096, 2.01], [11.712, 3.22, 1.582], [11.067, 13.514, 6.188], [4.246, 2.527, 6.978], [10.998, 11.369, 10.815], [10.743, 10.81, 8.813], [6.072, 0.689, 9.298], [10.835, 7.923, 1.11], [10.479, 11.889, 3.212], [4.096, 4.619, 13.402], [4.968, 11.481, 5.467], [9.336, 10.02, 5.729], [10.708, 0.186, 8.028], [7.808, 4.22, 4.709], [7.249, 4.931, 1.195], [12.668, 2.038, 10.327], [3.125, 5.502, 6.255], [8.416, 1.608, 2.302], [2.565, 2.073, 10.187], [8.265, 4.605, 9.281], [13.167, 10.054, 6.585], [2.085, 13.661, 4.214], [8.736, 8.006, 10.34], [7.805, 9.517, 7.015], [2.244, 8.881, 6.176], [11.659, 5.566, 10.104], [5.48, 11.794, 13.601], [5.153, 13.629, 2.442], [13.748, 5.792, 6.652], [4.421, 7.509, 0.948], [7.169, 10.312, 2.708], [10.977, 0.833, 4.79], [6.068, 0.264, 11.294], [9.219, 3.116, 10.321], [13.949, 8.036, 3.685], [13.419, 8.93, 8.283], [2.015, 12.567, 0.887], [5.231, 8.053, 8.171], [1.639, 3.559, 9.106], [11.412, 5.379, 4.26], [4.971, 2.699, 2.848], [3.498, 10.397, 2.707], [1.138, 2.354, 0.794], [4.243, 4.611, 3.03], [1.907, 6.901, 9.484], [10.123, 6.97, 7.147], [5.705, 11.042, 9.949], [11.083, 3.341, 7.2], [2.732, 12.604, 11.301], [0.824, 4.689, 3.329]], "Se": [[0.151, 2.786, 4.268], [3.337, 13.272, 7.671], [7.558, 2.36, 5.871], [13.929, 13.827, 12.54], [5.489, 7.66, 4.568], [12.316, 8.931, 4.887], [13.176, 10.674, 1.07], [0.796, 12.188, 5.26], [11.516, 2.407, 13.692], [1.226, 7.102, 12.632]]}}, "structure_relaxed_by_dft": {"cubic_cell_side_angstrom": 14.148, "positions_angstrom": {"Ge": [[4.955, 12.44, 11.494], [7.058, 3.356, 2.932], [8.806, 0.903, 4.422], [11.215, 3.471, 9.326], [3.966, 7.544, 6.41], [8.538, 11.385, 4.129], [12.705, 8.565, 0.107], [12.869, 0.584, 8.598], [11.493, 5.425, 6.426], [1.536, 0.321, 14.078], [9.669, 6.327, 9.17], [12.251, 0.173, 14.096], [13.489, 6.059, 4.353], [10.85, 11.293, 1.041], [13.632, 2.095, 2.203], [3.478, 6.745, 13.199], [3.469, 4.29, 8.074], [4.908, 5.284, 1.193], [4.155, 13.131, 0.527], [4.015, 1.134, 8.57], [1.426, 8.695, 8.232], [3.882, 12.322, 3.767], [4.088, 7.007, 9.794], [1.057, 13.383, 7.284], [5.358, 9.849, 3.947], [8.731, 9.872, 9.08]], "S": [[4.851, 4.927, 9.694], [0.19, 7.069, 0.513], [0.099, 1.241, 6.966], [7.717, 11.43, 10.34], [4.697, 7.922, 11.706], [3.651, 0.794, 13.441], [2.179, 10.645, 11.049], [9.708, 9.539, 0.208], [10.418, 13.044, 13.849], [12.339, 8.549, 12.015], [12.732, 10.471, 11.398], [13.921, 12.797, 9.039], [7.615, 13.241, 4.987], [2.545, 10.44, 8.99], [13.05, 14.078, 2.03], [11.792, 3.224, 1.616], [11.088, 13.448, 6.183], [4.236, 2.566, 6.913], [11.011, 11.372, 10.812], [10.727, 10.828, 8.814], [6.118, 0.637, 9.226], [10.743, 8.017, 1.109], [10.518, 11.829, 3.205], [4.102, 4.593, 13.367], [5.013, 11.409, 5.504], [9.35, 10.024, 5.765], [10.742, 0.186, 8.006], [7.717, 4.179, 4.912], [7.129, 4.989, 1.396], [12.697, 2.08, 10.279], [3.047, 5.522, 6.28], [8.474, 1.711, 2.366], [2.756, 2.076, 10.209], [8.251, 4.55, 9.101], [13.136, 10.097, 6.59], [2.138, 13.63, 4.22], [8.706, 7.991, 10.319], [7.794, 9.566, 7.036], [2.2, 8.878, 6.138], [11.625, 5.579, 9.999], [5.503, 11.748, 13.553], [5.246, 13.52, 2.441], [13.679, 5.885, 6.578], [4.206, 7.414, 1.055], [7.224, 10.22, 2.741], [11.034, 0.765, 4.766], [5.965, 0.309, 11.23], [9.188, 3.095, 10.194], [13.854, 8.138, 3.606], [13.348, 8.936, 8.258], [2.045, 12.509, 0.907], [5.186, 8.084, 8.187], [1.675, 3.482, 9.169], [11.345, 5.429, 4.191], [4.957, 2.561, 2.905], [3.521, 10.349, 2.741], [1.241, 2.33, 0.858], [4.037, 4.39, 3.039], [1.849, 6.883, 9.474], [10.017, 6.977, 7.071], [5.703, 11.059, 9.903], [11.098, 3.344, 7.102], [2.697, 12.585, 11.285], [0.809, 4.791, 3.278]], "Se": [[0.267, 2.893, 4.302], [3.379, 13.226, 7.673], [7.632, 2.257, 5.992], [13.978, 13.834, 12.528], [5.509, 7.6, 4.613], [12.264, 9.026, 4.866], [13.157, 10.733, 0.969], [0.815, 12.165, 5.228], [11.735, 2.476, 13.689], [1.177, 7.112, 12.633]]}}, "run_times": ["melt and quench on a learned NEP in LAMMPS, and an anneal on PET-MAD-S 1.6, 6 runs (100 atoms): 882 to 929 s each on 4 vCPUs (AMD EPYC).", "r²SCAN+rVV10 relaxation in VASP, 6 runs (100 atoms): 410 to 2,604 s each on 16 vCPUs (AMD EPYC, Intel Xeon).", "r²SCAN response to a field in VASP, 4 runs (100 atoms): 1,932 to 2,267 s each on 16 vCPUs (AMD EPYC).", "r²SCAN+rVV10 force constants in VASP, 4 runs (100 atoms): 502 to 1,117 s each on 16 vCPUs (AMD EPYC, Intel Xeon).", "r²SCAN+rVV10 elastic constants in VASP, 5 runs (100 atoms): 746 to 1,485 s each on 16 vCPUs (AMD EPYC, Intel Xeon).", "HSE06 levels in VASP, 4 runs (100 atoms): 161 to 221 s each on 16 vCPUs (AMD EPYC, Intel Xeon).", "r²SCAN optical spectrum in VASP, 4 runs (100 atoms): 369 to 1,049 s each on 16 vCPUs (AMD EPYC, Intel Xeon).", "r²SCAN+rVV10 elastic constants in VASP, with no result: 922 s on 16 vCPUs (Intel Xeon)."]}